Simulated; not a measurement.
{"material": "amorphous Hf₀.₈Al₀.₂O₁.₁₆N₀.₅ on InGaAs₂", "family": "amorphous insulators on silicon, germanium and other cubic channels", "design": {"channel": "InGaAs2", "host": "Hf", "guest": "Al", "share": 0.2, "nitrogen": 0.3}, "what": "one periodic stack of amorphous Hf₀.₈Al₀.₂O₁.₁₆N₀.₅ and InGaAs₂(001), with two interfaces", "formula": "Al11Ga24Hf45In24As40N31O72", "method": "A stack is periodic, with two abrupt interfaces on InGaAs₂(001), and has no native oxide, interlayer, hydrogen or fixed charge. Both of the channel's faces end in Ga and In. The insulator has just enough extra anions to take the electrons of the faces' cut bonds. The channel is an unstrained, ordered cell of eight atoms, and not a random alloy. The insulator was melted and quenched between the faces by the learned potential PET-MAD, with every mass set to 25 u, under restraints that keep the channel whole, its back bonds free of anions, the anions apart and the film unpolarised. Then r²SCAN relaxed it for up to about eight steps at one k-point, with the channel's inner planes held, and lined up the two sides by the potentials at their atoms. The insulator's edges are medians over 6 cells of the glass alone, which PET-MAD quenched and r²SCAN relaxed. They are from PBE0 with 1/ε∞ of exact exchange, in one snapshot of PET-MAD's zero-point and 300 K vibrations. The channel's edges are HSE06's at r²SCAN's lattice, with the valence edge raised as spin–orbit coupling raises r²SCAN's. The code is our DFT code, but for the channel's lattice and spin–orbit shift and the glass's ε∞, which are VASP's.", "check_against_measurements": {"summary": "This method failed its check, against internal photoemission from one group on 12 channels and photoemission from seven groups on silicon. Between channels, a change in the insulator's conduction edge over the channel's valence edge was 0.68 eV off (root mean square), where 0.5 was allowed and predicting no change gives 0.70. A change of insulator was 0.69 eV off for electrons, against 0.64, and 0.87 for holes, against 0.92. Without silica, both were about twice as far off as predicting no change. Against internal photoemission, the conduction edges of insulators other than silica lay 0.5 eV too low on silicon, on average, and 0.5 eV too high on germanium. Barriers for holes were 0.7 eV too high on average, and Al₂O₃'s and HfO₂'s on silicon 0.9 to 2.3 eV too high. Nine of the alloy channels weren't compared, SiGe among them. The channel's gap, which the barrier for electrons subtracts, is unchecked, as are the density, the permittivity and the bonds.", "properties": {}}, "caveats": ["The potential feels no long-range field, and it sets where the ions near the interface end up, and so the interface's dipole. Melting eight pairs again in r²SCAN moved their mean barriers by up to 0.7 eV, and the standard errors leave that out.", "A stack has a gap if r²SCAN gives it over 0.3 eV at its one k-point. The others are averaged in, and the mean is unsound if they are the majority.", "By our own rule, a cell is partly crystallised if its cations' strongest Bragg peak is over half a perfect crystal's. Glassy ones have 0.15 to 0.4 of it, and some lie between.", "The hybrid's gaps of these glasses can miss those of real films by about 2 eV either way. Silica's is 9.9 eV against a measured 8.9 (Afanas'ev and Stesmans, 2000)."], "against_photoemission": "This very pair wasn't compared. In the check's HfO₂ on InGaAs₂, the insulator's conduction edge over the channel's valence edge is within 0.1 eV of one group's measured value, and the barrier for holes is 0.55 eV above what follows from that group's gap of the insulator. Nitrogen moves the valence edge, and this design may miss by another amount.", "this_stack": {"electron_barrier_ev": 1.931, "hole_barrier_ev": 1.867, "r2scan_gap_at_one_k_point_ev": 1.397}, "mean_of_all_stacks": {"electron_barrier_ev": 2.188, "hole_barrier_ev": 1.612, "percent_with_a_gap": 100.0}, "partly_crystallised": false, "strongest_bragg_peak_of_the_cations": 0.218, "mean_atom_of_the_channel_faces": {"bonds_to_insulator_anions": 2.0, "bonds_to_insulator_cations": 0.25, "bonds_along_the_face": 0.0, "share_with_under_four_bonds": 0.062}, "largest_force_left_ev_angstrom": 0.054, "quench_ps": 13.8, "structure_from_learned_potential": {"lattice_angstrom": [[11.782, 0.0, 0.0], [0.0, 11.782, 0.0], [0.0, 0.0, 31.993]], "sites_fractional": [["Ga", 0.99, 0.0301, 0.4606], ["In", 0.2673, 0.2364, 0.4694], ["Ga", 0.9954, 0.4817, 0.4545], ["In", 0.2611, 0.794, 0.4638], ["Ga", 0.493, 0.9791, 0.4505], ["In", 0.7729, 0.2848, 0.4626], ["Ga", 0.4632, 0.4866, 0.4667], ["In", 0.789, 0.795, 0.4653], ["As", 0.1268, 0.361, 0.4157], ["As", 0.3901, 0.1287, 0.4134], ["As", 0.1016, 0.8836, 0.4175], ["As", 0.3728, 0.6328, 0.4197], ["As", 0.6042, 0.3794, 0.4211], ["As", 0.8711, 0.137, 0.4123], ["As", 0.6217, 0.8581, 0.412], ["As", 0.8857, 0.6334, 0.4169], ["Ga", 0.0024, 0.2508, 0.3684], ["In", 0.246, 0.0004, 0.37], ["Ga", 0.0016, 0.7502, 0.369], ["In", 0.247, 0.5001, 0.3702], ["Ga", 0.5033, 0.2541, 0.3687], ["In", 0.7468, 0.9989, 0.3674], ["Ga", 0.4958, 0.7399, 0.3681], ["In", 0.7456, 0.5041, 0.3716], ["As", 0.1151, 0.125, 0.3222], ["As", 0.385, 0.375, 0.3222], ["As", 0.1151, 0.625, 0.3222], ["As", 0.385, 0.875, 0.3222], ["As", 0.6151, 0.125, 0.3222], ["As", 0.885, 0.375, 0.3222], ["As", 0.6151, 0.625, 0.3222], ["As", 0.885, 0.875, 0.3222], ["Ga", 0.0, 0.0, 0.2762], ["In", 0.25, 0.25, 0.2762], ["Ga", 0.0, 0.5, 0.2762], ["In", 0.25, 0.75, 0.2762], ["Ga", 0.5, 0.0, 0.2762], ["In", 0.75, 0.25, 0.2762], ["Ga", 0.5, 0.5, 0.2762], ["In", 0.75, 0.75, 0.2762], ["As", 0.1151, 0.375, 0.2302], ["As", 0.385, 0.125, 0.2302], ["As", 0.1151, 0.875, 0.2302], ["As", 0.385, 0.625, 0.2302], ["As", 0.6151, 0.375, 0.2302], ["As", 0.885, 0.125, 0.2302], ["As", 0.6151, 0.875, 0.2302], ["As", 0.885, 0.625, 0.2302], ["Ga", 0.0, 0.25, 0.1841], ["In", 0.25, 0.0, 0.1841], ["Ga", 0.0, 0.75, 0.1841], ["In", 0.25, 0.5, 0.1841], ["Ga", 0.5, 0.25, 0.1841], ["In", 0.75, 0.0, 0.1841], ["Ga", 0.5, 0.75, 0.1841], ["In", 0.75, 0.5, 0.1841], ["As", 0.1151, 0.125, 0.1381], ["As", 0.385, 0.375, 0.1381], ["As", 0.1151, 0.625, 0.1381], ["As", 0.385, 0.875, 0.1381], ["As", 0.6151, 0.125, 0.1381], ["As", 0.885, 0.375, 0.1381], ["As", 0.6151, 0.625, 0.1381], ["As", 0.885, 0.875, 0.1381], ["Ga", 0.9955, 0.0044, 0.0959], ["In", 0.2508, 0.2567, 0.0908], ["Ga", 0.9932, 0.5082, 0.0915], ["In", 0.2528, 0.7447, 0.0934], ["Ga", 0.5068, 0.9978, 0.095], ["In", 0.7406, 0.2632, 0.0891], ["Ga", 0.5017, 0.4933, 0.0906], ["In", 0.7588, 0.7455, 0.091], ["As", 0.1243, 0.4061, 0.0457], ["As", 0.4031, 0.1294, 0.0508], ["As", 0.1191, 0.8865, 0.0536], ["As", 0.3781, 0.6138, 0.0468], ["As", 0.6102, 0.3849, 0.0366], ["As", 0.8869, 0.1277, 0.0481], ["As", 0.6244, 0.8806, 0.0478], ["As", 0.8912, 0.633, 0.0387], ["Ga", 0.0454, 0.2338, 0.0206], ["In", 0.2805, 0.985, 0.014], ["Ga", 0.0288, 0.7734, 0.0015], ["In", 0.225, 0.5525, 0.9887], ["Ga", 0.5023, 0.2273, 0.9931], ["In", 0.7391, 0.0212, 0.0002], ["Ga", 0.4996, 0.7485, 0.0105], ["In", 0.7214, 0.5457, 0.9917], ["Hf", 0.2606, 0.4043, 0.725], ["O", 0.4075, 0.6726, 0.9183], ["N", 0.8783, 0.9538, 0.499], ["Al", 0.6459, 0.0631, 0.8052], ["Hf", 0.396, 0.8359, 0.7328], ["Hf", 0.9734, 0.5118, 0.6947], ["O", 0.47, 0.6833, 0.8294], ["Hf", 0.0505, 0.7328, 0.9113], ["O", 0.4293, 0.2006, 0.6605], ["O", 0.8841, 0.5487, 0.6424], ["N", 0.7179, 0.0978, 0.6914], ["Hf", 0.8368, 0.0158, 0.7257], ["O", 0.768, 0.1405, 0.6121], ["Al", 0.4363, 0.9252, 0.6462], ["O", 0.5689, 0.9912, 0.6473], ["O", 0.0823, 0.0076, 0.5735], ["O", 0.9747, 0.1754, 0.8095], ["N", 0.2882, 0.9002, 0.7819], ["Hf", 0.69, 0.4664, 0.7329], ["Hf", 0.297, 0.8084, 0.9369], ["O", 0.213, 0.7725, 0.5286], ["N", 0.3452, 0.9317, 0.5998], ["O", 0.2282, 0.1463, 0.6227], ["Al", 0.4803, 0.2706, 0.7659], ["Hf", 0.1225, 0.9001, 0.7515], ["O", 0.8048, 0.038, 0.939], ["O", 0.7571, 0.8718, 0.6899], ["Al", 0.8317, 0.6522, 0.5565], ["N", 0.0625, 0.142, 0.9117], ["O", 0.0656, 0.2904, 0.566], ["O", 0.2708, 0.3722, 0.6056], ["Hf", 0.7385, 0.4869, 0.6306], ["O", 0.9265, 0.5802, 0.8128], ["Hf", 0.4666, 0.5026, 0.8144], ["O", 0.5806, 0.4908, 0.8593], ["N", 0.4492, 0.6217, 0.5983], ["N", 0.1665, 0.2705, 0.6985], ["O", 0.9889, 0.6916, 0.6863], ["Hf", 0.572, 0.6756, 0.5519], ["N", 0.9665, 0.8941, 0.7217], ["O", 0.9271, 0.1569, 0.7161], ["O", 0.548, 0.8256, 0.7536], ["Hf", 0.8158, 0.2311, 0.667], ["Hf", 0.8496, 0.755, 0.7181], ["N", 0.574, 0.9936, 0.5006], ["O", 0.2138, 0.4585, 0.9358], ["O", 0.667, 0.3092, 0.6422], ["O", 0.5858, 0.6623, 0.9758], ["Hf", 0.1986, 0.869, 0.8428], ["Hf", 0.9283, 0.9143, 0.5638], ["Hf", 0.7228, 0.0301, 0.5227], ["O", 0.4596, 0.8053, 0.5484], ["O", 0.4271, 0.0842, 0.8321], ["O", 0.2648, 0.6352, 0.6502], ["Hf", 0.7457, 0.8503, 0.8709], ["Hf", 0.1645, 0.5031, 0.8812], ["O", 0.8821, 0.9876, 0.8624], ["N", 0.7408, 0.3852, 0.7837], ["Hf", 0.2927, 0.0846, 0.792], ["O", 0.6408, 0.1613, 0.9783], ["O", 0.8139, 0.3931, 0.6907], ["O", 0.5983, 0.2915, 0.901], ["O", 0.1633, 0.1641, 0.9966], ["O", 0.3668, 0.1856, 0.7426], ["N", 0.7076, 0.6875, 0.8536], ["Hf", 0.1376, 0.1458, 0.5418], ["Hf", 0.5081, 0.3655, 0.6593], ["N", 0.2732, 0.2249, 0.8805], ["Hf", 0.23, 0.1532, 0.9382], ["N", 0.3456, 0.8534, 0.8756], ["N", 0.1542, 0.7157, 0.9665], ["N", 0.1456, 0.5295, 0.7234], ["O", 0.3894, 0.4062, 0.7676], ["O", 0.186, 0.7963, 0.7087], ["O", 0.0914, 0.5776, 0.4853], ["O", 0.0826, 0.3799, 0.8541], ["Hf", 0.6479, 0.2445, 0.5798], ["O", 0.7746, 0.3838, 0.5795], ["O", 0.3638, 0.6642, 0.724], ["Hf", 0.4436, 0.2132, 0.8784], ["Al", 0.2224, 0.6503, 0.7044], ["Hf", 0.431, 0.9898, 0.539], ["O", 0.7343, 0.2037, 0.5248], ["Hf", 0.3867, 0.2096, 0.5914], ["O", 0.507, 0.3081, 0.821], ["O", 0.0037, 0.5684, 0.9041], ["N", 0.8977, 0.3901, 0.4884], ["O", 0.458, 0.7895, 0.6673], ["Al", 0.8865, 0.4378, 0.799], ["O", 0.9432, 0.5462, 0.5556], ["O", 0.3263, 0.5272, 0.8502], ["O", 0.5663, 0.1262, 0.7644], ["O", 0.7335, 0.7045, 0.5192], ["O", 0.8246, 0.583, 0.7273], ["O", 0.3671, 0.4541, 0.6791], ["O", 0.7881, 0.038, 0.7833], ["O", 0.9195, 0.9188, 0.631], ["Hf", 0.4997, 0.9346, 0.8724], ["Hf", 0.392, 0.4739, 0.5561], ["N", 0.7569, 0.9314, 0.5735], ["N", 0.5236, 0.0745, 0.9059], ["O", 0.5896, 0.575, 0.7709], ["O", 0.387, 0.8402, 0.9881], ["Hf", 0.6797, 0.3454, 0.8435], ["O", 0.0603, 0.8102, 0.8011], ["N", 0.3103, 0.1446, 0.5374], ["O", 0.2609, 0.9861, 0.9479], ["Hf", 0.1159, 0.2149, 0.8538], ["O", 0.3614, 0.9327, 0.4825], ["Hf", 0.6725, 0.1424, 0.9133], ["O", 0.9621, 0.8506, 0.955], ["Hf", 0.7349, 0.9795, 0.6344], ["N", 0.5083, 0.5533, 0.5179], ["Hf", 0.8412, 0.5757, 0.8782], ["O", 0.7144, 0.6209, 0.5905], ["O", 0.0918, 0.4606, 0.644], ["O", 0.1516, 0.8157, 0.6116], ["N", 0.4954, 0.3532, 0.5902], ["O", 0.3567, 0.3915, 0.4993], ["N", 0.5965, 0.521, 0.6714], ["N", 0.2307, 0.5769, 0.5691], ["N", 0.7187, 0.1636, 0.8466], ["O", 0.8147, 0.7733, 0.7796], ["N", 0.742, 0.5695, 0.9282], ["O", 0.9124, 0.7529, 0.8679], ["Al", 0.3502, 0.6787, 0.866], ["Hf", 0.3144, 0.7473, 0.5817], ["Hf", 0.4486, 0.6215, 0.6633], ["Hf", 0.0491, 0.8432, 0.6613], ["O", 0.3943, 0.2277, 0.9512], ["Hf", 0.2617, 0.1147, 0.6893], ["O", 0.8364, 0.4151, 0.8555], ["O", 0.9498, 0.7505, 0.5577], ["O", 0.1599, 0.067, 0.7418], ["Hf", 0.9226, 0.3805, 0.5486], ["Al", 0.8548, 0.1031, 0.8276], ["Hf", 0.9698, 0.0007, 0.916], ["Hf", 0.6184, 0.7311, 0.7987], ["Hf", 0.5951, 0.6573, 0.909], ["O", 0.1886, 0.2381, 0.7918], ["O", 0.17, 0.0393, 0.833], ["Hf", 0.5385, 0.1057, 0.7002], ["O", 0.1522, 0.9868, 0.6646], ["O", 0.5613, 0.315, 0.7197], ["N", 0.394, 0.9911, 0.6983], ["Hf", 0.0509, 0.2317, 0.7527], ["N", 0.6299, 0.916, 0.8285], ["O", 0.0961, 0.8957, 0.8931], ["N", 0.5284, 0.1197, 0.5743], ["O", 0.9786, 0.3853, 0.7577], ["Al", 0.2177, 0.5136, 0.6208], ["Hf", 0.1197, 0.2925, 0.633], ["N", 0.0966, 0.129, 0.4845], ["Al", 0.1968, 0.9728, 0.6104], ["O", 0.9609, 0.2549, 0.6387], ["Hf", 0.0961, 0.6445, 0.5385], ["Al", 0.9333, 0.7288, 0.812], ["N", 0.612, 0.8341, 0.9092], ["N", 0.1891, 0.6929, 0.8744]]}, "structure_after_r2scan": {"lattice_angstrom": [[11.782, 0.0, 0.0], [0.0, 11.782, 0.0], [0.0, 0.0, 31.993]], "sites_fractional": [["Ga", 0.982, 0.0228, 0.4609], ["In", 0.2643, 0.2222, 0.4695], ["Ga", 0.9918, 0.4744, 0.4524], ["In", 0.2567, 0.7811, 0.462], ["Ga", 0.4927, 0.9676, 0.4475], ["In", 0.7688, 0.2753, 0.4609], ["Ga", 0.4584, 0.4733, 0.4657], ["In", 0.7828, 0.7935, 0.467], ["As", 0.1264, 0.3532, 0.4153], ["As", 0.3907, 0.1231, 0.4129], ["As", 0.0981, 0.8771, 0.4172], ["As", 0.3732, 0.6255, 0.4189], ["As", 0.6018, 0.3736, 0.4195], ["As", 0.871, 0.1323, 0.4107], ["As", 0.6227, 0.8489, 0.41], ["As", 0.8829, 0.6316, 0.4171], ["Ga", 0.0014, 0.2487, 0.3679], ["In", 0.2431, 0.9972, 0.3707], ["Ga", 0.9986, 0.7469, 0.3688], ["In", 0.2436, 0.4961, 0.3705], ["Ga", 0.5008, 0.2507, 0.3681], ["In", 0.7439, 0.9953, 0.3674], ["Ga", 0.4919, 0.736, 0.3675], ["In", 0.7441, 0.5024, 0.3721], ["As", 0.1151, 0.125, 0.3222], ["As", 0.385, 0.375, 0.3222], ["As", 0.1151, 0.625, 0.3222], ["As", 0.385, 0.875, 0.3222], ["As", 0.6151, 0.125, 0.3222], ["As", 0.885, 0.375, 0.3222], ["As", 0.6151, 0.625, 0.3222], ["As", 0.885, 0.875, 0.3222], ["Ga", 0.0, 0.0, 0.2762], ["In", 0.25, 0.25, 0.2762], ["Ga", 0.0, 0.5, 0.2762], ["In", 0.25, 0.75, 0.2762], ["Ga", 0.5, 0.0, 0.2762], ["In", 0.75, 0.25, 0.2762], ["Ga", 0.5, 0.5, 0.2762], ["In", 0.75, 0.75, 0.2762], ["As", 0.1151, 0.375, 0.2302], ["As", 0.385, 0.125, 0.2302], ["As", 0.1151, 0.875, 0.2302], ["As", 0.385, 0.625, 0.2302], ["As", 0.6151, 0.375, 0.2302], ["As", 0.885, 0.125, 0.2302], ["As", 0.6151, 0.875, 0.2302], ["As", 0.885, 0.625, 0.2302], ["Ga", 0.0, 0.25, 0.1841], ["In", 0.25, 0.0, 0.1841], ["Ga", 0.0, 0.75, 0.1841], ["In", 0.25, 0.5, 0.1841], ["Ga", 0.5, 0.25, 0.1841], ["In", 0.75, 0.0, 0.1841], ["Ga", 0.5, 0.75, 0.1841], ["In", 0.75, 0.5, 0.1841], ["As", 0.1151, 0.125, 0.1381], ["As", 0.385, 0.375, 0.1381], ["As", 0.1151, 0.625, 0.1381], ["As", 0.385, 0.875, 0.1381], ["As", 0.6151, 0.125, 0.1381], ["As", 0.885, 0.375, 0.1381], ["As", 0.6151, 0.625, 0.1381], ["As", 0.885, 0.875, 0.1381], ["Ga", 0.9982, 0.0015, 0.095], ["In", 0.2525, 0.2536, 0.0908], ["Ga", 0.9954, 0.5052, 0.0911], ["In", 0.254, 0.7427, 0.0931], ["Ga", 0.508, 0.9963, 0.0941], ["In", 0.7421, 0.2604, 0.0889], ["Ga", 0.5025, 0.4915, 0.0897], ["In", 0.7602, 0.7433, 0.0904], ["As", 0.1261, 0.4, 0.0448], ["As", 0.4012, 0.1251, 0.0489], ["As", 0.1184, 0.8803, 0.0516], ["As", 0.377, 0.6098, 0.0457], ["As", 0.6078, 0.3767, 0.0358], ["As", 0.8872, 0.1238, 0.0473], ["As", 0.6238, 0.8761, 0.0468], ["As", 0.8914, 0.6267, 0.0378], ["Ga", 0.0464, 0.2281, 0.019], ["In", 0.2816, 0.9762, 0.012], ["Ga", 0.0305, 0.7622, 0.9998], ["In", 0.2277, 0.5406, 0.9866], ["Ga", 0.5, 0.2159, 0.9895], ["In", 0.7406, 0.016, 0.9999], ["Ga", 0.5017, 0.7414, 0.0091], ["In", 0.7215, 0.5347, 0.9906], ["Hf", 0.2568, 0.379, 0.7258], ["O", 0.4062, 0.6558, 0.9168], ["N", 0.8675, 0.9496, 0.4995], ["Al", 0.6453, 0.0442, 0.8037], ["Hf", 0.3894, 0.8153, 0.7308], ["Hf", 0.9696, 0.4901, 0.6931], ["O", 0.4672, 0.6658, 0.8276], ["Hf", 0.0488, 0.7161, 0.9096], ["O", 0.4277, 0.1774, 0.6577], ["O", 0.8798, 0.5315, 0.6406], ["N", 0.715, 0.0759, 0.6884], ["Hf", 0.8343, 0.9961, 0.724], ["O", 0.7612, 0.1184, 0.6077], ["Al", 0.4295, 0.9062, 0.6441], ["O", 0.5641, 0.9668, 0.6455], ["O", 0.0782, 0.9881, 0.5706], ["O", 0.9725, 0.1572, 0.8071], ["N", 0.2857, 0.8835, 0.7796], ["Hf", 0.6879, 0.448, 0.7314], ["Hf", 0.2966, 0.7945, 0.9359], ["O", 0.2108, 0.7587, 0.5264], ["N", 0.3415, 0.9201, 0.5967], ["O", 0.2226, 0.1279, 0.6199], ["Al", 0.4805, 0.2502, 0.7642], ["Hf", 0.1192, 0.8813, 0.7501], ["O", 0.807, 0.0262, 0.9385], ["O", 0.7537, 0.8481, 0.6884], ["Al", 0.8266, 0.6356, 0.5538], ["N", 0.0614, 0.1264, 0.9082], ["O", 0.0614, 0.2748, 0.5629], ["O", 0.2638, 0.3574, 0.6033], ["Hf", 0.7349, 0.47, 0.6287], ["O", 0.9254, 0.5611, 0.8104], ["Hf", 0.4647, 0.4844, 0.8129], ["O", 0.5792, 0.4705, 0.8569], ["N", 0.4428, 0.6008, 0.5961], ["N", 0.1622, 0.2506, 0.6954], ["O", 0.988, 0.6696, 0.6851], ["Hf", 0.5674, 0.6577, 0.5504], ["N", 0.9651, 0.8746, 0.7191], ["O", 0.9242, 0.1357, 0.7129], ["O", 0.5419, 0.8058, 0.7514], ["Hf", 0.8111, 0.2104, 0.664], ["Hf", 0.8481, 0.7341, 0.7169], ["N", 0.5745, 0.9696, 0.4978], ["O", 0.2153, 0.445, 0.9336], ["O", 0.6644, 0.2912, 0.6393], ["O", 0.5863, 0.6516, 0.9748], ["Hf", 0.1964, 0.8514, 0.8411], ["Hf", 0.9198, 0.8976, 0.5629], ["Hf", 0.708, 0.02, 0.5272], ["O", 0.4525, 0.7863, 0.5456], ["O", 0.4274, 0.0639, 0.8294], ["O", 0.2578, 0.6102, 0.6495], ["Hf", 0.7445, 0.832, 0.8686], ["Hf", 0.1631, 0.4876, 0.8791], ["O", 0.8804, 0.9695, 0.8611], ["N", 0.7386, 0.3666, 0.7817], ["Hf", 0.2913, 0.0666, 0.7902], ["O", 0.6388, 0.1501, 0.9761], ["O", 0.8105, 0.3724, 0.6879], ["O", 0.5991, 0.2732, 0.8993], ["O", 0.1604, 0.1551, 0.9938], ["O", 0.3663, 0.1669, 0.7404], ["N", 0.7054, 0.6689, 0.8519], ["Hf", 0.1345, 0.1284, 0.5411], ["Hf", 0.505, 0.3445, 0.6589], ["N", 0.2721, 0.201, 0.8766], ["Hf", 0.2268, 0.1389, 0.9356], ["N", 0.3435, 0.8356, 0.8739], ["N", 0.1545, 0.7027, 0.9649], ["N", 0.1429, 0.504, 0.7216], ["O", 0.3929, 0.3866, 0.7659], ["O", 0.1831, 0.7752, 0.7077], ["O", 0.0898, 0.5688, 0.4827], ["O", 0.0842, 0.3643, 0.8506], ["Hf", 0.6451, 0.2325, 0.5773], ["O", 0.7697, 0.3702, 0.5762], ["O", 0.36, 0.6427, 0.7227], ["Hf", 0.4433, 0.1958, 0.8767], ["Al", 0.218, 0.6277, 0.7039], ["Hf", 0.4271, 0.9689, 0.5355], ["O", 0.7301, 0.1946, 0.5214], ["Hf", 0.3878, 0.1842, 0.5895], ["O", 0.5081, 0.2866, 0.8189], ["O", 0.0032, 0.5515, 0.902], ["N", 0.897, 0.3787, 0.4858], ["O", 0.4438, 0.7681, 0.6635], ["Al", 0.8846, 0.4192, 0.7972], ["O", 0.9399, 0.5308, 0.5524], ["O", 0.3238, 0.5108, 0.8481], ["O", 0.5664, 0.1047, 0.7621], ["O", 0.7278, 0.6857, 0.5161], ["O", 0.8206, 0.5625, 0.7252], ["O", 0.3644, 0.4287, 0.6792], ["O", 0.7879, 0.0198, 0.7815], ["O", 0.9177, 0.8983, 0.6291], ["Hf", 0.4977, 0.9179, 0.8698], ["Hf", 0.385, 0.4553, 0.5558], ["N", 0.7479, 0.9037, 0.573], ["N", 0.5244, 0.057, 0.9033], ["O", 0.5879, 0.5567, 0.769], ["O", 0.3904, 0.8328, 0.9851], ["Hf", 0.6791, 0.3266, 0.8418], ["O", 0.0584, 0.7904, 0.7993], ["N", 0.3078, 0.1265, 0.5346], ["O", 0.2558, 0.9722, 0.9459], ["Hf", 0.1143, 0.1985, 0.8508], ["O", 0.3598, 0.9194, 0.4781], ["Hf", 0.6728, 0.1253, 0.9117], ["O", 0.9614, 0.8341, 0.953], ["Hf", 0.7296, 0.9556, 0.6336], ["N", 0.5042, 0.5352, 0.5168], ["Hf", 0.8397, 0.5577, 0.8765], ["O", 0.7106, 0.6029, 0.588], ["O", 0.0813, 0.4411, 0.6412], ["O", 0.1507, 0.7957, 0.6095], ["N", 0.4886, 0.3305, 0.5885], ["O", 0.352, 0.3778, 0.4965], ["N", 0.5913, 0.5008, 0.6689], ["N", 0.2246, 0.5611, 0.567], ["N", 0.7176, 0.1447, 0.8445], ["O", 0.8147, 0.7536, 0.778], ["N", 0.7403, 0.5534, 0.9266], ["O", 0.9108, 0.7341, 0.866], ["Al", 0.3478, 0.6619, 0.8645], ["Hf", 0.3096, 0.7298, 0.5801], ["Hf", 0.4411, 0.5991, 0.6621], ["Hf", 0.047, 0.822, 0.6598], ["O", 0.394, 0.2131, 0.9466], ["Hf", 0.2566, 0.0942, 0.6869], ["O", 0.8352, 0.3967, 0.8534], ["O", 0.943, 0.7361, 0.5531], ["O", 0.157, 0.0487, 0.7396], ["Hf", 0.9185, 0.3655, 0.5461], ["Al", 0.854, 0.0845, 0.8261], ["Hf", 0.9689, 0.9848, 0.9145], ["Hf", 0.6148, 0.7132, 0.7971], ["Hf", 0.5922, 0.6434, 0.9083], ["O", 0.1865, 0.2242, 0.7874], ["O", 0.165, 0.0218, 0.8292], ["Hf", 0.5352, 0.0829, 0.6988], ["O", 0.149, 0.9659, 0.6622], ["O", 0.5609, 0.2911, 0.7174], ["N", 0.3886, 0.9711, 0.6962], ["Hf", 0.046, 0.2119, 0.75], ["N", 0.6293, 0.8966, 0.826], ["O", 0.0931, 0.8787, 0.8905], ["N", 0.5313, 0.1001, 0.5689], ["O", 0.9728, 0.3657, 0.7546], ["Al", 0.2062, 0.4958, 0.6184], ["Hf", 0.1148, 0.2743, 0.6306], ["N", 0.0957, 0.1159, 0.4832], ["Al", 0.1914, 0.9542, 0.608], ["O", 0.9559, 0.2329, 0.635], ["Hf", 0.0917, 0.6318, 0.5364], ["Al", 0.9329, 0.7094, 0.8106], ["N", 0.6104, 0.8183, 0.9065], ["N", 0.1862, 0.6761, 0.872]]}, "definitions": "The barrier for holes is the channel's valence edge less the insulator's, and that for electrons is the insulator's conduction edge less the channel's. By our own rule, the glass's valence edge passes over one filled level for every 20 anions, which in oxides usually puts it 0.2 to 0.7 eV under the highest, and with nitrogen can put it further. Its conduction edge passes over up to as many empty levels that are spread over fewer than ten atoms.", "run_times": ["r²SCAN and HSE06 on the channel's crystal in our DFT code (8 atoms): 279 s on 16 vCPUs (AMD EPYC).", "melt, quench and vibrations of the glass with PET-MAD, 6 runs (106 atoms): 945 to 2,847 s each on 4 vCPUs (AMD EPYC, Intel Xeon).", "r²SCAN relaxation of the glass in our DFT code, 6 runs (106 atoms): 215 to 670 s each on 16 vCPUs (AMD EPYC, Intel Xeon).", "levels of the glass in our DFT code, once with HSE06 and twice with dielectric-dependent PBE0, 6 runs (106 atoms): 436 to 1,176 s each on 16 vCPUs (AMD EPYC, Intel Xeon).", "melt and quench of the insulator on the channel with PET-MAD, 10 runs (247 atoms): 934 to 1,339 s each on 16 vCPUs (AMD EPYC).", "r²SCAN relaxation of the stack in our DFT code, 10 runs (247 atoms): 540 to 1,476 s each on 16 vCPUs (Intel Xeon)."]}